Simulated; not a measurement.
{"formula": "MoCu4", "space_group": "I4/mmm", "property": "electric field gradients and quadrupole couplings", "method": {"name": "r²SCAN", "program": "dft", "known_error": "In our tests on 74 crystals, 83 quadrupole couplings of various elements lay typically 10% from the measured ones, and within 25% four times in five, though small ones can be far off."}, "notes": ["The gradients are for atoms at rest. Vzz is the tensor's principal value of largest size. A coupling is the size of eQVzz/h, for the isotope's tabulated quadrupole moment Q (Stone, IAEA, INDC(NDS)-0833, 2021). A site's number counts its element's sites in the structure's order."], "caution": "Some of these results are doubtful; see the notes after them.", "structure": {"cell": {"a": 2.562, "c": 18.747}, "sites": [["Mo", "2a", 0, 0, 0], ["Cu", "4e", 0, 0, 0.2034], ["Cu", "4e", 0, 0, 0.3909]], "relaxed_in": "r²SCAN", "starting_structure": "a calculated one from the Alexandria database"}, "values": {"sites": {"Mo": {"Vzz_1e21_V_per_m2": -2.01, "asymmetry": 0.0, "isotope": "95Mo", "quadrupole_coupling_size_MHz": 1.07, "highest_NQR_line_MHz": 0.321}, "Cu1": {"Vzz_1e21_V_per_m2": 0.29, "asymmetry": 0.0, "Vzz_axis": "along c", "isotope": "63Cu", "quadrupole_coupling_size_MHz": 1.55, "highest_NQR_line_MHz": 0.774}, "Cu2": {"Vzz_1e21_V_per_m2": -1.06, "asymmetry": 0.0, "Vzz_axis": "along c", "isotope": "63Cu", "quadrupole_coupling_size_MHz": 5.65, "highest_NQR_line_MHz": 2.82}}}, "ground_state": {"method": "r²SCAN", "program": "dft", "energy_above_hull_meV_per_atom": 106, "magnetic_order": "none"}, "notes_on_the_results": {"notes": ["At Cu1, a coarser mesh of k-points changes the gradient by 6%.", "By Löwdin's projections, Cu1's d orbitals hold 9.80 electrons, and dxy + dx²−y² − (dxz + dyz)/2 − dz² is 0.00, with z along the axis of Vzz; Cu2's d orbitals hold 9.73 electrons, and dxy + dx²−y² − (dxz + dyz)/2 − dz² is +0.01, with z along the axis of Vzz. These counts move charge from anions to cations, so they compare only between sites with like neighbours, and to about 0.03 electron. A positive imbalance makes Vzz more positive, but uneven p orbitals, which aren't counted, often outweigh it.", "At Mo, a coarser mesh of k-points may change the gradient by up to a quarter, or by 0.04 × 10²¹ V/m² where it is small."]}, "run_times": {"this_property": ["r²SCAN single point with electric field gradients, 2 runs (5 atoms): 45 s (3,125 k-points) and 1.7 min (6,912 k-points) on 4 vCPUs (Intel Xeon).", "r²SCAN single point (5 atoms, 1,600 k-points): 27 s on 4 vCPUs (Intel Xeon).", "Together these used 12 vCPU-minutes."]}}